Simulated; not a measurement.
{"formula": "WSeS", "space_group": "P-6m2", "property": "orbital make-up of the electronic states", "method": {"name": "r²SCAN+rVV10, with Löwdin's projections of the states", "program": "our DFT code", "known_error": "In our tests on 61 crystals, our DFT code and VASP agreed within 0.05 eV on a centre and 1 point on a share nine times in ten, but another choice of orbitals often changes a share by 10 to 60% of itself, and typically moves a centre by 0.1 eV, or by 0.3 for an early metal's d and 0.7 for a metal's p."}, "notes": ["Our DFT code projects the states on free atoms' orbitals, made orthogonal by Löwdin's method, and our own script averages over energy, so counts and shares are approximate.", "A shell's centre is the mean energy of the middle 80% of its filled states, over all its element's atoms, and its marks are the means around their 10% and 90% points. Its count includes its share of the bonds, so a formally empty shell has one too.", "Energies are from the valence-band top, and states are counted down to −17 eV. A shell may have gaps between its marks, so its centre is a mean and needn't be a level. Weight in a distant band can pull a mark far out, and the centre too.", "The shares of the highest filled and the lowest empty state are means over any states that are degenerate with them. Those within 0.3 eV can differ, since a flatter band nearby can outweigh that state.", "The rest of the states lies in shells that aren't named, such as most elements' outer s, or in no orbital, as between the atoms. Most metals' empty p shells aren't projected on, so their neighbours' counts and shares take in part of that weight.", "These states are calculated without spin–orbit coupling, which would split Se 4p and W 5d.", "The remaining notes are on the crystal's structure and ground state.", "With spin–orbit coupling a gap in r²SCAN+rVV10 is usually too narrow, so it needn't be nearer the real one than the gap without."], "caution": "The crystal's structure or ground state is in some doubt; see the notes after the results.", "structure": {"cell": {"a": 3.232, "c": 12.826}, "sites": [["W", "1a", 0, 0, 0], ["W", "1d", "1/3", "2/3", 0.5], ["Se", "2g", 0, 0, 0.3682], ["S", "2h", "1/3", "2/3", 0.1203]], "relaxed_in": "r²SCAN+rVV10", "starting_structure": "a calculated one from the Alexandria database"}, "values": {"filled_shells": {"W 5d": {"electrons_per_atom": 4.9, "centre_eV": -3.57, "lower_mark_eV": null, "upper_mark_eV": -1.0}, "Se 4p": {"electrons_per_atom": 4.2, "centre_eV": -3.63, "lower_mark_eV": -6.2, "upper_mark_eV": -1.3}, "S 3p": {"electrons_per_atom": 4.3, "centre_eV": -4.36, "lower_mark_eV": -6.8, "upper_mark_eV": -2.2}}, "shares_within_0.3_eV_of_the_valence_band_top_percent": {"W 5d": 69, "Se 4p": 17, "S 3p": 8, "the rest": 5}, "shares_within_0.3_eV_of_the_conduction_band_bottom_percent": {"W 5d": 81, "S 3p": 8, "the rest": 10}, "shares_of_the_highest_filled_state_percent": {"W 5d": 63, "S 3p": 16, "Se 4p": 13, "the rest": 8}, "shares_of_the_lowest_empty_state_percent": {"W 5d": 82, "S 3p": 6, "the rest": 12}}, "ground_state": {"method": "r²SCAN+rVV10", "program": "our DFT code", "energy_above_hull_meV_per_atom": 13, "magnetic_order": "none"}, "notes_on_the_results": {"notes": ["Part of W 5d lies far down, among the s bands, which pull its lower mark down to −9.0 eV, so that isn't given as a value.", "The remaining notes are on the crystal's structure and ground state.", "The crystal's relaxation began in space group P3m1 with 6 atoms in the primitive cell, and ended within 0.03 Å of the higher symmetry of space group P-6m2.", "At its size, the gap in r²SCAN+rVV10 is typically 20 to 40% too narrow, by our tests, and can be under half the real one."]}, "run_times": {"this_property": ["Our DFT code, r²SCAN+rVV10 single point with density of states (6 atoms, 363 k-points, 2,000-point k-mesh for the density of states): 9 s on 16 vCPUs (AMD EPYC)."]}}